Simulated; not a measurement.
{"series": "Loss of Br from SnBrₙH₄₋ₙ as a radical, in the gas", "what_changes": "the number of Br ligands, n", "about": "These values are gathered from the members' own records, and the series may have further members that aren't given here. A pair of members is compared in the methods that have both. The methods disagree on it if two put it in opposite orders, each by more than any stated margin, and it's otherwise too close to tell if one is within that margin. Signs are counted likewise. A percentage is null where the mean size is within the margin. Agreement between methods doesn't show that they're right.", "quantities": [{"quantity": "the reaction's enthalpy at 298 K, in kJ/mol", "methods_and_checks": ["Single points, in Gaussian bases, on PBE0-D3(BJ) structures, with shared vibrational and spin–orbit terms. CCSD(T) is in a triple-zeta basis, with MP2's correction to quadruple zeta. A member may never have been made. The check that follows covers only the members that are marked as within it. On 36 measured main-group bond enthalpies (nearly all to H, halogens or alkyls, and none of them to Ga or In), ωB97M-V is off by a mean of 10 kJ/mol (3.1%), and passes the marks that were set beforehand."], "members": [{"member": "SnH3Br", "note": "It's within the check.", "ωB97M-V": 324.7, "PBE0-D3(BJ)": 331.0, "r²SCAN-D4": 329.6, "ωB97M(2)": 335.1, "CCSD(T)": 331.2}, {"member": "SnH2Br2", "note": "It's within the check.", "ωB97M-V": 315.1, "PBE0-D3(BJ)": 321.0, "r²SCAN-D4": 319.4, "ωB97M(2)": 327.4, "CCSD(T)": 323.8}, {"member": "SnHBr3", "note": "It's within the check.", "ωB97M-V": 299.0, "PBE0-D3(BJ)": 303.1, "r²SCAN-D4": 300.7, "ωB97M(2)": 312.3, "CCSD(T)": 308.7}, {"member": "SnBr4", "note": "It's within the check.", "ωB97M-V": 279.6, "PBE0-D3(BJ)": 282.1, "r²SCAN-D4": 279.7, "ωB97M(2)": 294.0, "CCSD(T)": 289.8}], "agreement": {"margin": 4.0, "all methods": {"on_each_member's_sign": {"agree": 4, "disagree": 0}, "on_each_pair's_order": {"agree": 6, "disagree": 0}}, "PBE0-D3(BJ) against ωB97M-V": {"on_each_member's_sign": {"agree": 4, "disagree": 0}, "on_each_pair's_order": {"agree": 6, "disagree": 0}, "mean_difference": 4.7, "mean_absolute_difference_as_percent_of_the_mean_size": 1.5, "mean_absolute_difference_in_changes_between_members_as_percent_of_their_mean_size": 8.7}, "r²SCAN-D4 against ωB97M-V": {"on_each_member's_sign": {"agree": 4, "disagree": 0}, "on_each_pair's_order": {"agree": 6, "disagree": 0}, "mean_difference": 2.75, "mean_absolute_difference_as_percent_of_the_mean_size": 0.9, "mean_absolute_difference_in_changes_between_members_as_percent_of_their_mean_size": 11.2}, "ωB97M(2) against ωB97M-V": {"on_each_member's_sign": {"agree": 4, "disagree": 0}, "on_each_pair's_order": {"agree": 6, "disagree": 0}, "mean_difference": 12.6, "mean_absolute_difference_as_percent_of_the_mean_size": 4.1, "mean_absolute_difference_in_changes_between_members_as_percent_of_their_mean_size": 8.6}, "CCSD(T) against ωB97M-V": {"on_each_member's_sign": {"agree": 4, "disagree": 0}, "on_each_pair's_order": {"agree": 6, "disagree": 0}, "mean_difference": 8.77, "mean_absolute_difference_as_percent_of_the_mean_size": 2.9, "mean_absolute_difference_in_changes_between_members_as_percent_of_their_mean_size": 8.0}}}, {"quantity": "the length of the bond that breaks, in Å", "methods_and_checks": ["Relaxed in PBE0-D3(BJ), in the DFT code. On 33 measured gas-phase bond lengths, PBE0-D3(BJ) is off by a mean of 0.009 Å (0.5%), and passes the marks that were set beforehand."], "members": [{"member": "SnH3Br", "PBE0-D3(BJ)": 2.482}, {"member": "SnH2Br2", "PBE0-D3(BJ)": 2.466}, {"member": "SnHBr3", "PBE0-D3(BJ)": 2.454}, {"member": "SnBr4", "PBE0-D3(BJ)": 2.445}]}]}